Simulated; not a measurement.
{"formula": "Ru2VGa", "space_group": "Fm-3m", "property": "optical response and colour of a metal", "method": {"name": "r²SCAN", "program": "dft", "known_error": "In our tests on 21 metals, its reflectance near 633 nm missed the measured one by 4 percentage points in the median, but by 19 to 28 in copper, TiN and AuAl₂, and in an earlier test by 38 in VN."}, "notes": ["The spectrum is that of independent particles, without local fields or spin–orbit coupling. The free electrons' damping isn't calculated, but taken as 0.1 eV. The transitions between bands are smeared by 0.1 eV, and their lifetimes, which would smooth peaks and dips, are left out.", "A reflectance is a flat surface's at normal incidence, and the colour is that of its mirror reflection in daylight. They and ε are means over polarisations. The film is free-standing and has that mean ε, and the sunlight is AM1.5G. The sphere is far smaller than the wavelength, and a value for a range is a mean over photon energy.", "The lowest plasmon is taken as the first energy at which ε₁ rises through zero with an ε₂ under 2, or under 5 if that zero is sharp. The strongest peak of energy loss can lie far higher. Over 8 eV ε₁ often grazes zero, so the plasmon can be many eV wide, and another zero could have counted. Its energy hasn't been tested against measurement."], "structure": {"cell": {"a": 5.973}, "sites": [["Ru", "8c", 0.25, 0.25, 0.25], ["V", "4a", 0, 0, 0], ["Ga", "4b", 0.5, 0.5, 0.5]], "relaxed_in": "r²SCAN", "starting_structure": "a calculated one from the Materials Cloud three-dimensional crystals database, as copied in the data set Massive Atomic Diversity"}, "values": {"unscreened_plasma_energy_of_free_electrons_eV": 2.13, "lowest_plasmon_eV": 17.03, "interband_onset_eV": null, "reflectance_percent": {"450 nm": 69, "550 nm": 65, "633 nm": 64, "650 nm": 63}, "permittivity_at_633_nm": {"ε1": 40, "ε2": 49}, "interband_ε2": {"0.5 eV": 0.11, "0.75 eV": 0.44, "1 eV": 5.4, "1.25 eV": 13, "1.5 eV": 28, "2 eV": 53, "3 eV": 39, "5 eV": 9.9}, "colour_CIELAB": {"L*": 85, "a*": 1, "b*": -3, "C*": 3}, "sunlight_absorbed_by_an_opaque_piece_percent": 39, "daylight_through_a_10_nm_film_percent": 6, "absorption_of_a_small_sphere_in_water_um2_per_um3": {"400 to 700 nm": 4.7, "700 to 1350 nm": 0.91}, "mean_interband_ε2_from_800_to_2500_nm": 8.9}, "ground_state": {"method": "r²SCAN", "program": "dft", "energy_above_hull_meV_per_atom": 0, "magnetic_order": "none"}, "notes_on_the_results": {"notes": ["The mean ε₁ first rises through zero at 0.36 eV, but with an ε₂ of 9.8 that is too damped to count as a plasmon. The lowest zero that is sharp, or has little loss, is the plasmon at 17.03 eV.", "Up to 8 eV, the mean ε₂ of the transitions between bands has a local peak of 59 at 2.1 eV. It is already over 1 at 0.3 eV, the lowest energy that is looked at, so no onset is given. But it falls under 1 higher up. Counting only energies below 5 eV, it stays there longest from 0.36 eV, and that stretch ends at 0.83 eV. A clear window, in which it stays under 1 just above the plasmon, is looked for only where the plasmon lies under 5 eV.", "The absorption of a small sphere of it in water has no strong, clear peak between 0.5 and 5 eV, but rises to 46 μm² per μm³ by 5 eV. The sphere's plasmon needs ε₁ near −3.5 and a small ε₂."]}, "run_times": {"this_property": ["r²SCAN single point with independent-particle optics (4 atoms, 10×10×10 k-mesh, 33 empty bands): 40 s on 4 vCPUs (AMD EPYC)."]}}